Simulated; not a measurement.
{"formula": "FeTiTaO6", "space_group": "P4_2nm", "property": "band gap and magnetic moments under pressure", "method": {"name": "r²SCAN+U (U = 2.5 eV on Fe and 1.4 eV on Ti), from cells of slightly less and more volume with the shape and atoms relaxed, at 0 K", "program": "dft", "known_error": "In our tests of r²SCAN on nine mostly stiff crystals without moments, the gap's dE/d ln V was on average 1.0 eV from the measured one and its dE/dP 7 meV per GPa, though a soft crystal's error per GPa can be many times that, and those tests say nothing of a magnet's slopes."}, "notes": ["The slopes leave out spin–orbit coupling, which can change them.", "The remaining notes are on the crystal's structure and ground state.", "In our tests on oxides, the gap in r²SCAN with a U missed measured ones by 0.5 eV on average, and was about as often too wide as too narrow.", "r²SCAN+U can choose the wrong magnetic order, or give one to a crystal that really has none."], "structure": {"cell": {"a": 4.654, "c": 9.057}, "sites": [["Fe", "2a", 0, 0, 0], ["Ti", "2a", 0, 0, 0.3319], ["Ta", "2a", 0, 0, 0.6661], ["O", "4c", 0.1928, 0.1928, 0.4977], ["O", "4c", 0.1971, 0.1971, 0.1698], ["O", "4c", 0.2004, 0.2004, 0.8282]], "relaxed_in": "r²SCAN+U (U = 2.5 eV on Fe and 1.4 eV on Ti)", "starting_structure": "a calculated one from the Materials Project"}, "values": {"gap_slope_with_pressure_meV_per_GPa": 12.6, "gap_slope_with_log_volume_eV": -2.83, "least_direct_gap_slope_with_log_volume_eV": -2.82, "log_moment_slope_with_log_volume": 0.08, "hydrostatic_bulk_modulus_GPa": 225}, "ground_state": {"method": "r²SCAN+U", "program": "dft", "energy_above_hull_meV_per_atom": 14, "band_gap_eV": 2.42, "band_gap_with_spin_orbit_eV": 2.42, "magnetic_order": "antiferromagnetic"}, "notes_on_the_results": {"notes": ["With 2% less and more volume (steps of 0.02 in ln V), and the shape and atoms relaxed, in the same magnetic order, the pressure changes by +4.71 and −4.27 GPa, which is a bulk modulus of 225 GPa. Each 1% of volume changes a by 0.40% and c by 0.21%.", "The r²SCAN+U gap changes by +58 meV when squeezed and by −55 meV when stretched, so dE/d ln V is −2.83 eV and dE/dP is 12.6 meV per GPa.", "The least direct gap changes by +58 meV when squeezed and by −55 meV when stretched, so its dE/d ln V is −2.82 eV and its dE/dP is 12.5 meV per GPa.", "The integral of the spin density's size, which is 0.55 μB per atom, changes by −0.16% when squeezed and by +0.15% when stretched, so d ln m/d ln V is 0.08."]}, "run_times": {"this_property": ["r²SCAN+U relaxation in a fixed cell, 7 runs (36 atoms, 108 k-points, spin-polarised): from 2.3 min (2 steps) to 5.1 min (7 steps) on 16 vCPUs (AMD EPYC), summing to 25 min.", "r²SCAN+U single point with band energies, 3 runs (36 atoms, 108 k-points, spin-polarised): from 1.9 min (bands at 47 k-points) to 2.3 min (bands at 69 k-points) on 16 vCPUs (AMD EPYC), summing to 6.2 min.", "Together these used 8.3 vCPU-hours."]}}